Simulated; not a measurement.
{"formula": "LaCoO3", "space_group": "R-3c", "property": "point defect", "of": {"defect": "F on O's site"}, "method": {"name": "HSE06 supercell at one k-point, with the atoms held where r²SCAN left them after a search in PBEsol, and corrected for its size", "program": "VASP 6.6.1, with our DFT code for the band gap and the permittivities, and pydefect 0.10.1 for the correction"}, "notes": ["Charges from +1 to −1 were calculated, in a supercell of 80 atoms whose images lie 10.7 Å apart. There, at one mean-value k-point, away from Γ, VASP relaxed eleven defect structures with PBEsol, and then, with r²SCAN, the best at each charge that the defect held. A relaxation stops, often at its first step in the second functional, once it is predicted to gain under 4 meV more in the first or 8 meV in the second, and that gain is counted. One that runs out of steps may have up to 50 meV left. The size correction (after Kumagai and Oba) uses a static permittivity of 28 to 31 by axis.", "The host's Co may turn high-spin beside a defect, which wasn't sought, so lower states may have been missed.", "The remaining notes are on the crystal's structure and ground state.", "A real form can lie above another if it is made at high pressure or temperature. DFT can also misrank two forms, as r²SCAN puts rutile above anatase, and hcp Co above bcc."], "caution": "Some of these results are doubtful; see the notes after them.", "structure": {"cell": {"a": 5.423, "c": 12.972}, "sites": [["La", "6a", 0, 0, 0.25], ["Co", "6b", 0, 0, 0], ["O", "18e", 0.4448, 0, 0.25]], "relaxed_in": "r²SCAN", "starting_structure": "a calculated one from the Materials Project"}, "values": {"stable_charges": null, "transition_levels": null}, "ground_state": {"method": "r²SCAN", "program": "our DFT code", "energy_above_hull_meV_per_atom": 16, "magnetic_order": "none"}, "notes_on_the_results": {"notes": ["The perfect crystal gains by a distortion that a defect or a carrier set off in another calculation, so it is probably unstable at 0 K, and these numbers are for the undistorted form.", "VASP then ran HSE06 on two of the defect's structures and on the perfect cell, with the atoms held. Those are the states that were stable in r²SCAN or might become so, and the hybrid hasn't tested any other charge. The valence-band top is the perfect cell's highest level, moved by r²SCAN's step from its k-point to the true top, and the gap of 2.7 eV is HSE06's by our DFT code.", "Its levels in HSE06 aren't settled, since not every run finished soundly.", "Counting from the valence-band top, the study from r²SCAN's energies, in the same gap, has (+1/0) at 0.54 eV.", "These further numbers aren't settled. HSE06 has only a state at a charge of +1, and so no level.", "The remaining notes are on the crystal's structure and ground state.", "The crystal lies 16 meV per atom above another structure of this formula, one from our own calculations in space group Pnma.", "In r²SCAN, a gap as narrow as this crystal's is often half the real one, or less."], "on_the_method": {"known_error": "Twenty donors' levels were 0.13 eV from measured ones on average, but the eight deeper than 0.1 eV were 0.3 off and the worst 1.2."}}, "run_times": {"this_property": ["Our DFT code, r²SCAN single point (10 atoms, 108 k-points): 6 s on 4 vCPUs (AMD EPYC).", "Our DFT code, HSE06 single point with band energies (10 atoms, 5×5×5 k-mesh, bands at 3 k-points): 55 s on 16 vCPUs (AMD EPYC).", "Our DFT code, r²SCAN single point with band energies (10 atoms, 243 k-points, bands at 4 k-points): 8 s on 4 vCPUs (AMD EPYC).", "Our DFT code, r²SCAN DFPT Γ-point phonons, permittivity and Born charges with their ground state (10 atoms, 7×7×7 k-mesh, further k-points of its own for the field's response): 68 s on 16 vCPUs (AMD EPYC).", "pydefect, finite-size charge corrections, 9 runs: 2 to 3 s each on 4 vCPUs, summing to 19 s.", "Its runs, timed or not, include those on the perfect crystal, and the semilocal search for the defect's structures."]}}